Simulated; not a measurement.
{"formula": "Ti4Ir2In5", "space_group": "P2/m", "property": "magnetic ground state among collinear orders", "method": {"name": "r²SCAN", "program": "dft", "known_error": "On metals with no moment on V to Ni or in an f shell in our tests, it told rightly whether a magnet has a net moment or is an antiferromagnet in 4 of 7, gave moments to 7 of 18 that have no magnetic order, and made weak magnets' moments several times too large. Its competing phases and elements may have used any of our builds. Put on one zero, their energies agreed within 0.13 meV per atom in nine of ten, but about one magnetic run in fifty ended in another state."}, "notes": ["The moments are spins alone, and a site's is that within a sphere whose radius is about 0.4 of its atom's shortest bond.", "A label such as Ti1 counts that element's sites, in the structure's order.", "The values with spin–orbit coupling rest on a further run, with no atom moved and the spins started along c. All the others leave it out."], "caution": "Some of these results are doubtful; see the notes after them.", "values": {"magnetic_order": "antiferromagnetic", "kind_of_order_is_decided_in_this_method": false, "net_moment_μB_per_formula_unit": 0.0, "site_moments_μB": {"Ti1": [0.14, -0.14]}, "with_spin_orbit": {"sizes_of_spin_moments_μB": {"Ti": {"from": 0.01, "to": 0.17}}}, "without_it_on_the_same_k_points": {"sizes_of_spin_moments_μB": {"Ti": {"from": 0.02, "to": 0.18}}}, "list_of_orders": [{"order": "the ground state's order (spins opposed in all of the Ti1–Ti1 pairs at 8.26 Å)", "energy_meV_per_magnetic_atom": -1.5}, {"order": "parallel spins", "energy_meV_per_magnetic_atom": 0}, {"order": "no moments", "energy_meV_per_magnetic_atom": 1.1}]}, "structure": {"cell": {"a": 7.462, "b": 3.025, "c": 9.202, "beta": 93.66}, "sites": [["Ti", "2m", 0.2964, 0, 0.5719], ["Ti", "2m", 0.302, 0, 0.1471], ["Ir", "2n", 0.4133, 0.5, 0.3624], ["In", "1b", 0, 0.5, 0], ["In", "2n", 0.0296, 0.5, 0.3335], ["In", "2n", 0.3513, 0.5, 0.8663]], "relaxed_in": "r²SCAN", "starting_structure": "a calculated one from the Alexandria database"}, "ground_state": {"method": "r²SCAN", "program": "dft", "energy_above_hull_meV_per_atom": 33}, "notes_on_the_results": {"notes": ["By their coarse meshes of k-points, the list's energies can be several meV off.", "The magnetic order is undecided, since the lowest states are too close to rank with confidence. The values are for one of them. Spins are parallel out to 8.05 Å, and opposed in all of the Ti1–Ti1 pairs at 8.26 Å and in all at 8.80 Å. The spins form (001) layers 1.3 to 7.9 Å apart, two up and two down. Only some starts reach its moments, and DFT often gives such a metal moments that the real one lacks, so this one's may not be real.", "This is the lowest state found from 17 collinear starts. The list's distances and energies, per magnetic atom, are from rougher runs with fewer k-points, on the structure relaxed from parallel spins. With the full k-points, and relaxed only where that promised a gain, this state lies 0.7 meV per magnetic atom below parallel spins. Relaxing this order promised next to no gain, so its structure is the one to which the parallel start relaxed. The atoms that count as magnetic here are half of the Ti."]}}